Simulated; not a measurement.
{"formula": "Th2S3", "space_group": "Pnma", "property": "relaxed structure and ground state", "method": {"name": "r²SCANh", "program": "dft", "in_general": "The crystal is relaxed with density functional theory in a plane-wave PAW code, using r²SCANh, a hybrid of r²SCAN with a tenth of exact exchange, with spin. DFT starts from a learned potential's guess (PET-MAD or PET-OMat) where that lies near the starting structure, and from the starting structure too where the guess goes far. A few collinear magnetic orders are tried wherever a moment survives, and the relaxation keeps the starting symmetry unless such an order lowers it. All this is at 0 K, for perfectly ordered crystals, without zero-point energy, spin–orbit coupling, a Hubbard U or long-range dispersion forces. Here r²SCAN relaxes each crystal first and searches its magnetic orders. r²SCANh then relaxes it again on a coarser k-mesh, and its energy is corrected to the usual mesh by the change that r²SCAN shows between the two. That leaves an error of about 2 meV per atom in an insulator, and up to 20 in a metal. Where both functionals give a crystal no moments and a gap of over 0.15 eV, and r²SCAN shows that the coarser mesh displaces its structure, that is corrected in the same way."}, "notes": ["Thorium has no stable isotope, so this crystal is radioactive.", "r²SCANh began from r²SCAN's result, and ran on a coarser k-mesh. Its energy is corrected to the usual mesh by the change that r²SCAN shows between the two, which in a metal leaves it uncertain by 5 to 20 meV per atom."], "values": {"volume_Å3_per_atom": 23.45, "density_g_per_cm3": 7.93, "formation_energy_eV_per_atom": -2.278, "band_gap_eV": 0.0, "magnetic_order": "none"}, "structure": {"cell": {"a": 10.852, "b": 3.935, "c": 10.986}, "sites": [["Th", "4c", 0.021, 0.25, 0.1841], ["Th", "4c", 0.1969, 0.25, 0.5161], ["S", "4c", 0.1244, 0.25, 0.9447], ["S", "4c", 0.2835, 0.25, 0.2018], ["S", "4c", 0.446, 0.25, 0.8773]], "relaxed_in": "r²SCANh", "starting_structure": "a calculated one from the Materials Project", "before_relaxation": {"space_group": "Pnma", "cell": {"a": 10.877, "b": 3.933, "c": 10.972}, "sites": [["Th", "4c", 0.0184, 0.25, 0.1841], ["Th", "4c", 0.1953, 0.25, 0.5145], ["S", "4c", 0.1241, 0.25, 0.9446], ["S", "4c", 0.2811, 0.25, 0.2023], ["S", "4c", 0.4469, 0.25, 0.8764]]}}, "notes_on_the_results": {"notes": ["Relaxed Th₂S₃: space group Pnma, 20 atoms in the primitive cell, 23.45 Å³ per atom, 7.93 g/cm³", "Neighbours: Th1 has 7 S at 2.86 to 2.92 Å and 2 Th at 3.93 Å. Th2 has 8 S (7 at 2.84 to 2.96 and 1 at 3.58 Å). S1 has 5 Th (1 at 2.86, 2 at 2.87 and 2 at 2.89 Å). S2 has 5 Th (4 at 2.84 to 2.87 and 1 at 3.58 Å). S3 has 5 Th (2 at 2.92, 2 at 2.93 and 1 at 2.96 Å).", "Formation energy: −2.278 eV per atom, from fcc Th (space group Fm-3m) and orthorhombic S₈ (space group Fddd).", "Magnetism: no moments. r²SCAN puts a state with moments lower, but this is the lowest that r²SCANh reached.", "r²SCAN had relaxed the crystal to 23.48 Å³ per atom.", "Band gap (r²SCANh): none, so it is a metal."]}, "run_times": {"this_calculation": ["r²SCAN single point, 4 runs (20 atoms): from 27 s (32 k-points) to 60 s (32 k-points, spin-polarised) on 4 vCPUs, summing to 2.9 min.", "r²SCAN single point, 12 runs (20 atoms): from 14 s (216 k-points) to 79 s (84 k-points, spin-polarised, light settings) on 16 vCPUs, summing to 7.5 min.", "r²SCAN relaxation, 2 runs (20 atoms, 90 k-points, 6 steps): 19 s and 45 s (spin-polarised) on 16 vCPUs (AMD EPYC).", "r²SCAN single point (20 atoms, 84 k-points, spin-polarised, light settings): 2.4 min on 16 vCPUs (Intel Xeon).", "r²SCANh single point, 2 runs (20 atoms, 32 k-points): 3.8 min and 5.9 min (spin-polarised) on 32 vCPUs (AMD EPYC).", "r²SCANh relaxation, 2 runs (20 atoms, 32 k-points): 9.1 min (spin-polarised, 5 steps) and 11 min (7 steps) on 32 vCPUs (AMD EPYC).", "Together these used 19 vCPU-hours."]}}